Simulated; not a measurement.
{"formula": "Cs4Hg3Br10", "space_group": "I4/mmm", "property": "band gap", "method": {"name": "HSE06, without phonons or spin–orbit coupling, but for the values that name the coupling", "program": "dft", "known_error": "In our tests on 27 semiconductors to which it gave under 1 eV, HSE06 missed the measured gap by 0.2 eV on average."}, "notes": ["The change that spin–orbit coupling makes to the gap is from HSE06 made self-consistent with it.", "In our tests on 16 gaps under 4 eV, HSE06 with the coupling was 0.2 eV narrower than measured on average, and it can be 1 eV narrower in an ionic crystal.", "Coordinates of k are in the reciprocal axes of the conventional cell."], "structure": {"cell": {"a": 5.558, "c": 39.484}, "sites": [["Cs", "4e", 0, 0, 0.3022], ["Cs", "4e", 0, 0, 0.4325], ["Hg", "2a", 0, 0, 0], ["Hg", "4e", 0, 0, 0.1426], ["Br", "4c", 0, 0.5, 0], ["Br", "4e", 0, 0, 0.0703], ["Br", "4e", 0, 0, 0.2115], ["Br", "8g", 0, 0.5, 0.1363]], "relaxed_in": "r²SCAN+rVV10", "starting_structure": "a calculated one from the Alexandria database"}, "values": {"band_gap_eV": 0.14, "gap_type": "indirect", "valence_top_at": "zone-boundary point k = (0.5, 0.5, 0.5)", "conduction_bottom_at": "Γ", "least_direct_gap_eV": 1.36, "least_direct_gap_at": "Γ", "band_gap_with_spin_orbit_eV": 0.09, "least_direct_gap_with_spin_orbit_eV": 1.16}, "ground_state": {"method": "r²SCAN+rVV10", "program": "dft", "energy_above_hull_meV_per_atom": 9, "band_gap_eV": 0.0, "band_gap_with_spin_orbit_eV": 0.0, "magnetic_order": "none"}, "run_times": {"this_property": ["HSE06 single point with band energies, 2 runs (17 atoms, bands at 6 k-points): 34 s (9 k-points) and 57 s (25 k-points) on 16 vCPUs (Intel Xeon).", "HSE06+SOC single point with band energies (17 atoms, 25 k-points, bands at 2 k-points): 11 min on 8 vCPUs (Intel Xeon).", "Together these used 1.9 vCPU-hours."]}}